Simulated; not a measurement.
{"formula": "BiCoFeO5", "space_group": "Pbam", "property": "Bader charges", "method": {"name": "r²SCAN+U (U = 2.3 eV on Co and 2.5 eV on Fe), with Bader's analysis of the density", "program": "our DFT code", "known_error": "In our tests on over 100 crystals, our DFT code's and VASP's mean charges of an element differed by 0.01 e in the median, and by about 0.3 e at most, in perchlorates, where our DFT code's match a calculation with all the electrons."}, "notes": ["Sites are numbered by element in the order of the structure's list, and are given only where an element's atoms differ by 0.05 e or more.", "A Bader charge is not an oxidation state: in a salt it's usually smaller, and in an alloy it also counts how the atoms share the space.", "Our own script averages the atoms' charges, and gives any maximum of the density on a bond between two like atoms of a non-metal or metalloid to those atoms.", "Electrons between the atoms, as in an electride, count as an atom's unless the density has a maximum there.", "The values leave out spin–orbit coupling.", "The remaining notes are on the crystal's structure and ground state.", "r²SCAN+U can choose the wrong magnetic order, or give one to a crystal that really has none."], "caution": "The crystal's structure or ground state is in some doubt; see the notes after the results.", "values": {"mean_charges_e": {"Bi": 2.17, "Co": 1.56, "Fe": 1.88, "O": -1.12}, "charges_of_unlike_sites_e": {"O1": -1.19, "O2": -1.06, "O3": -1.09, "O4": -1.13}, "mean_basin_volumes_Å3": {"Bi": 15.3, "Co": 7.0, "Fe": 8.5, "O": 11.7}}, "structure": {"cell": {"a": 7.372, "b": 8.444, "c": 5.729}, "sites": [["Bi", "4g", 0.151, 0.3335, 0], ["Co", "4e", 0, 0, 0.2508], ["Fe", "4h", 0.1207, 0.6483, 0.5], ["O", "4f", 0, 0.5, 0.2758], ["O", "4g", 0.1552, 0.0627, 0], ["O", "4h", 0.1433, 0.0756, 0.5], ["O", "8i", 0.1156, 0.8016, 0.2461]], "relaxed_in": "r²SCAN+U (U = 2.3 eV on Co and 2.5 eV on Fe)", "starting_structure": "a guess, made by putting other elements into another crystal's structure, and relaxing or resizing it with learned potentials"}, "ground_state": {"method": "r²SCAN+U", "program": "our DFT code", "energy_above_hull_meV_per_atom": 29, "magnetic_order": "antiferromagnetic"}, "notes_on_the_results": {"notes": ["The remaining notes are on the crystal's structure and ground state.", "The crystal comes out as a metal with its U, which suits insulators: a U favours moments, and an order of charges or orbitals that would open a gap can be missed."]}, "run_times": {"this_property": ["Our DFT code, r²SCAN+U single point with Bader charges (64 atoms, 120 k-points, spin-polarised): 8.1 min on 16 vCPUs (AMD EPYC)."]}}